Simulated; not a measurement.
{"step": "H in the O vacancy → the vacancy + H on a nearby anion, in a cell of charge +1", "site": "a vacancy of O", "place": "2.5 Å into the amorphous Al₂O₃ from interface 1, the upper As-terminated (001) face of GaAs under Al₂O₃", "stack": "Al₂O₃ on As-terminated GaAs(001)", "series": ["the step H in the O vacancy → the vacancy + H on a nearby anion, in a cell of charge +1, at the O vacancy of amorphous Al₂O₃ in a stack of Al₂O₃ on As-terminated GaAs(001), by its depth at interface 1, the upper As-terminated (001) face of GaAs under Al₂O₃"], "model": "The clean cell has 242 atoms and is 11.3 × 11.3 Å in the plane. It repeats 19 Å of GaAs and 12 Å of amorphous Al₂O₃, with no vacuum. The cell is a periodic stack of 19 Å of GaAs(001), at its own r²SCAN lattice in the plane, and 12 Å of amorphous Al₂O₃, of about 3.1 g/cm³. The channel's two faces have 12 As–Al and 4 As–H bonds, and 4 As–As between their own atoms. The film has just enough oxygen to close every shell. The learned potentials NEP89 and PET-MAD melted the film and cooled it over about 110 ps, with restraints that kept the faces' chosen bonds, the layers and a small dipole, and kept it from crystallising. It was chosen from several such quenches for a clean gap and a weak field in the channel, in r²SCAN. r²SCAN made and undid 24 defects in it, to let it settle, and relaxed its atoms and its period. A real interface has many local structures, and this is only one model. Its faces' As was allowed to bond to the film's metal but not to O, which sets a large dipole. Eight As atoms there are threefold. In HSE06 the film's bands, and probably its defects' levels with them, lie 1.0 eV lower against the channel than on a cation-terminated (001) face, and the barrier for electrons is 0.4 eV in place of 1.4. Measured barriers are nearer the latter.", "method": "Plane-wave PAW DFT in our DFT code, with waves that fade out about a cutoff of 510 eV and end at 561, the one k-point (¼, ¼, ¼) and 0.01 eV of Gaussian smearing. A model of springs sketched routes for this step, with its possible partners and the sides from which they meet. A learned potential followed those, and proposed 4 routes. The meta-GGA r²SCAN took a single point at each one's top, and relaxed the ends of the lowest 3, with all atoms free in a fixed lattice. It ran a climbing-image nudged elastic band of five inner images on 1 of them. The screened hybrid HSE06 then relaxed that route's ends and band again. The values in the double range-separated hybrid HISS are single points on HSE06's structures. A charge's periodic images are removed by this study's own solution of Komsa and Pasquarello's model for layered dielectrics. A band edge is the bulk's in the same functional, lined up by the potential in its layer. Every functional's start, top and end were solved with a search for lower electronic states. This is one step at one site of one model, and another mechanism can be lower. The energies have no vibrations, tunnelling or temperature.", "known_errors": "Against 10 measured activation energies of H₂'s reaction with dangling bonds and of the H's loss, with zero-point terms, HSE06 was 0.35 eV off on average (16% of their size). That missed our marks, but beat predicting no change between like cases. The others' mean misses were: HISS 0.36 eV (17%), r²SCAN 0.39 eV (18%). At the Si and Ge of a channel, its barriers counted from H₂ in the gas were on average 0.33 eV too low (21%), and its energies to free an H atom 0.48 eV too high (18%). Some of the measured barriers count from H₂ dissolved in the oxide, which could move that first error by 0.1 eV (6%) either way. Those are all in Si, SiGe, SiC or SiO₂, and no other material's, passivant's or step's energy was checked. In 162 cases drawn at random, a wider search from another seed found a top over 0.1 eV lower in r²SCAN for 11, by up to 1.05 eV (65% of its barrier). In 124 cases, VASP's r²SCAN barrier on the same structures differed by 0.01 eV on average (0.9%).", "notes": ["In r²SCAN another route's end, with the products placed otherwise, lies 0.18 eV under this one's, so the barrier from there is that much higher."], "conventions": "The reaction energy is the end's less the start's. Each is this route's own local minimum, with the reactants or the products side by side, and their lowest form can lie well under it. Atoms keep their numbers in the clean stack, but for added ones and the site's own H, which follow those, and z runs across the layers. Each near atom is given in one periodic image, so a bond may cross the cell's edge. An IAO charge is an atom's charge in our DFT code's intrinsic atomic orbitals. This thin cell's gap is wider than the bulk's, so it can hold a carrier on atoms that it would leave in a thick layer.", "bonds_in_HSE06": {"broken": ["Al165–O186", "Al165–H243", "Al192–H243"], "formed": ["Al165–Al192", "O186–H243"]}, "barrier_eV": {"HSE06": 2.11, "HISS": 2.31, "r²SCAN": 2.15}, "reverse_barrier_eV": {"HSE06": 0.69, "HISS": 0.8, "r²SCAN": 0.58}, "reaction_energy_eV": {"HSE06": 1.41, "HISS": 1.5, "r²SCAN": 1.57}, "agreement_of_the_functionals": {"spread_of_the_barrier": "0.20 eV, or 9% of HSE06's barrier", "all_give_the_reaction_energy_one_sign": true}, "paths": {"HSE06": {"distance_along_it_angstrom": [0.0, 0.81, 1.72, 2.28, 2.92, 3.6, 4.14], "uncorrected_energy_eV": [0.0, 0.45, 2.1, 1.84, 1.66, 1.47, 1.41], "lengths_angstrom": {"Al165–O186": [1.92, 2.13, 2.37, 2.52, 2.44, 2.56, 2.73], "Al165–Al192": [3.35, 3.32, 3.14, 2.98, 2.84, 2.79, 2.79], "Al165–H243": [1.93, 1.8, 1.92, 2.24, 2.75, 3.29, 3.61], "O186–H243": [2.48, 2.14, 1.23, 0.99, 0.97, 0.98, 1.0], "Al192–H243": [1.7, 1.68, 2.06, 2.35, 2.62, 3.15, 3.58]}}, "r²SCAN": {"distance_along_it_angstrom": [0.0, 0.83, 1.77, 2.41, 3.03, 3.6, 4.19], "uncorrected_energy_eV": [0.0, 0.48, 2.15, 1.98, 1.8, 1.63, 1.57], "lengths_angstrom": {"Al165–O186": [1.93, 2.16, 2.41, 2.55, 2.46, 2.57, 2.76], "Al165–Al192": [3.33, 3.3, 3.12, 2.94, 2.83, 2.79, 2.8], "Al165–H243": [1.92, 1.8, 1.94, 2.33, 2.85, 3.3, 3.65], "O186–H243": [2.48, 2.14, 1.22, 0.99, 0.97, 0.99, 1.01], "Al192–H243": [1.7, 1.68, 2.08, 2.37, 2.7, 3.15, 3.6]}}}, "hydrogen's_vibrations_in_r²SCAN": {"moving_atoms_with_all_others_held": ["H243"], "harmonic_modes_per_cm": {"start": [831, 885, 1511], "top": ["1076i", 1111, 1245], "end": [650, 1117, 2743]}, "zero_point_energy_to_add_eV": {"barrier": {"H": -0.054, "D": -0.038}, "reverse_barrier": {"H": -0.134, "D": -0.095}, "reaction_energy": {"H": 0.08, "D": 0.056}}}, "rates": {"about": "Estimates as (kT/h) exp(−barrier/kT), with any zero-point term above, and with no entropy or tunnelling. They are for atoms that already lie as at that end, so the supply of a reactant isn't in them. A barrier under 0.15 eV has none, nor has a path with no top between its ends, or an end that is held or that lies over a dip. The isotope ratio is from the harmonic partition functions of the modes above. An error of 0.1 eV is a factor of 18 at 125 °C, and of 6 at 400 °C.", "forward at 125 °C": {"log10_per_second": {"HSE06": -13.1, "HISS": -15.6, "r²SCAN": -13.6}, "spread_in_decades": 2.5, "rate_over_that_with_D_for_every_moving_H": 1.7}, "forward at 400 °C": {"log10_per_second": {"HSE06": -2.2, "HISS": -3.7, "r²SCAN": -2.5}, "spread_in_decades": 1.5, "rate_over_that_with_D_for_every_moving_H": 1.5}, "reverse at 125 °C": {"log10_per_second": {"HSE06": 5.9, "HISS": 4.5, "r²SCAN": 7.3}, "spread_in_decades": 2.8, "rate_over_that_with_D_for_every_moving_H": 3.4}, "reverse at 400 °C": {"log10_per_second": {"HSE06": 9.0, "HISS": 8.2, "r²SCAN": 9.8}, "spread_in_decades": 1.6, "rate_over_that_with_D_for_every_moving_H": 2.2}}, "electrons_in_HSE06": {"gap of GaAs, eV": 1.25, "start": {"iao_charges": {"H243": -0.26, "Al192": 0.95, "Al165": 1.27, "Al230": 1.34, "O186": -0.89}}, "top": {"iao_charges": {"H243": 0.17, "Al192": 0.7, "Al165": 1.13, "Al230": 1.3, "O186": -0.83}}, "end": {"iao_charges": {"H243": 0.37, "Al192": 0.65, "Al165": 0.99, "Al230": 1.29, "O186": -0.79}}}, "ends_in_HSE06": {"start": [{"atom": "H243", "bonds_angstrom": {"Al192": 1.696, "Al165": 1.933}, "bond_angles_degrees": [134.4]}, {"atom": "Al192", "bonds_angstrom": {"H243": 1.696, "O164": 1.838, "O189": 1.859, "As103": 2.383}, "bond_angles_degrees": [85.9, 101.0, 104.9, 114.9, 117.2, 127.3]}, {"atom": "Al165", "bonds_angstrom": {"O170": 1.79, "O149": 1.796, "O129": 1.866, "O186": 1.922, "H243": 1.933}}, {"atom": "Al230", "bonds_angstrom": {"O168": 1.753, "O133": 1.788, "O137": 1.809, "O149": 1.816}, "bond_angles_degrees": [86.8, 90.7, 93.7, 102.7, 146.2, 154.9]}, {"atom": "O186", "bonds_angstrom": {"Al144": 1.808, "Al140": 1.86, "Al165": 1.922}, "bond_angles_degrees": [96.1, 121.4, 129.7]}], "end": [{"atom": "H243", "bonds_angstrom": {"O186": 1.002}}, {"atom": "Al192", "bonds_angstrom": {"O164": 1.911, "O189": 1.913, "As103": 2.492, "Al165": 2.791}, "bond_angles_degrees": [83.0, 88.0, 104.4, 113.3, 114.7, 138.2]}, {"atom": "Al165", "bonds_angstrom": {"O129": 1.804, "O149": 1.815, "O170": 1.833, "Al192": 2.791}, "bond_angles_degrees": [96.8, 97.1, 105.0, 114.9, 115.2, 127.3]}, {"atom": "Al230", "bonds_angstrom": {"O168": 1.749, "O133": 1.809, "O149": 1.821, "O137": 1.831}, "bond_angles_degrees": [86.8, 90.8, 92.6, 103.6, 139.4, 159.2]}, {"atom": "O186", "bonds_angstrom": {"H243": 1.002, "Al144": 1.825, "Al140": 1.94}, "bond_angles_degrees": [86.8, 102.4, 150.0]}]}, "near_atoms_in_HSE06_angstrom": {"start": {"H243": [-0.39, -1.2, 0.67], "O186": [0.49, 1.02, 0.0], "Al165": [0.04, 0.35, 1.74], "Al192": [-1.56, -1.54, -0.51], "Al144": [-0.57, 2.49, 0.08], "O149": [1.77, -0.09, 1.94], "Al140": [2.2, 0.82, -0.7], "Al230": [2.12, -1.55, 0.92], "O170": [-0.6, 2.0, 1.97], "O189": [-2.82, -0.23, -0.15], "O133": [3.19, -0.66, -0.2], "O168": [1.78, -2.74, -0.32], "O129": [-1.13, -0.46, 2.96], "As104": [1.72, 1.23, -2.95], "O164": [-2.73, -2.7, 0.3], "O193": [3.54, 1.67, 0.31], "O237": [0.44, 3.95, 0.4], "Al195": [3.15, 1.21, 2.24], "O137": [1.99, -2.91, 2.11], "Al226": [-2.87, -0.13, 3.12], "As101": [-0.79, 3.38, -2.55], "Al123": [-0.3, 2.63, 3.61], "O187": [0.83, 1.45, 4.39], "O109": [0.94, -1.54, 4.3]}, "top, those over 0.1 Å from the start": {"H243": [0.0, 0.0, 0.0], "O186": [0.57, 1.07, -0.21], "Al165": [-0.03, 0.21, 1.91], "Al192": [-1.45, -1.42, -0.37], "Al140": [2.32, 0.86, -0.82], "O170": [-0.57, 1.91, 1.93], "O129": [-1.19, -0.53, 3.07], "As104": [1.79, 1.23, -3.04], "O164": [-2.65, -2.65, 0.39]}, "end, those over 0.1 Å from the start": {"H243": [0.49, 1.41, -1.46], "O186": [0.61, 1.33, -0.47], "Al165": [-0.11, 0.04, 1.83], "Al192": [-1.35, -1.4, -0.22], "Al144": [-0.6, 2.53, 0.18], "O149": [1.7, -0.02, 1.82], "Al140": [2.45, 0.84, -0.85], "Al230": [2.04, -1.51, 0.83], "O170": [-0.53, 1.82, 1.89], "O129": [-1.21, -0.49, 3.16], "As104": [1.91, 1.06, -3.09], "O164": [-2.64, -2.65, 0.41], "Al226": [-2.96, -0.15, 3.22], "As101": [-0.81, 3.46, -2.62]}}, "run_times": ["r²SCAN relaxation in our DFT code (242 atoms): 146 s on 16 vCPUs (AMD EPYC).", "r²SCAN single point with a search for lower states in our DFT code, 4 runs (242 atoms): 100 to 200 s each on 32 vCPUs (AMD EPYC, Intel Xeon).", "sketches of the reaction's routes from a model of springs: 4 s on 2 vCPUs (AMD EPYC).", "searches for saddles and their ends with a learned potential, and not DFT (242 atoms): 16 s on one shared H100.", "r²SCAN single point in our DFT code, 4 runs (242 atoms): 68 to 102 s each on 16 vCPUs (AMD EPYC, AMD EPYC 9755, Intel Xeon 6975P-C).", "r²SCAN relaxation of a reaction's end in our DFT code, 6 runs (242 atoms): 145 to 394 s each on 16 vCPUs (AMD EPYC, Intel Xeon, Intel Xeon 6975P-C).", "r²SCAN elastic band in our DFT code (242 atoms): 961 s on 32 vCPUs (AMD EPYC 9755).", "HSE06 relaxation in our DFT code (242 atoms): 32 s on one H200.", "HSE06 single point with a search for lower states in our DFT code (242 atoms): 48 s on one H200.", "HSE06 relaxation of a reaction's end in our DFT code, 2 runs (242 atoms): 282 to 306 s each on 32 vCPUs (AMD EPYC).", "HSE06 elastic band in our DFT code (242 atoms): 110 s on one H100.", "HSE06 single point with a search for lower states in our DFT code, 3 runs (242 atoms): 812 to 987 s each on 32 vCPUs (AMD EPYC).", "HISS single point with a search for lower states in our DFT code, 3 runs (242 atoms): 842 to 4,298 s each on 32 vCPUs (AMD EPYC, Intel Xeon).", "HISS single point with a search for lower states in our DFT code (242 atoms): 74 s on one H200.", "r²SCAN displacements of hydrogen in our DFT code, 3 runs (242 atoms): 249 to 542 s each on 16 vCPUs (AMD EPYC, Intel Xeon)."]}